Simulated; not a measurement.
{"formula": "TlH3F4", "space_group": "R-3c", "property": "orbital make-up of the electronic states", "method": {"name": "r²SCAN, with Löwdin's projections of the states", "program": "our DFT code", "known_error": "In our tests on 61 crystals, our DFT code and VASP agreed within 0.05 eV on a centre and 1 point on a share nine times in ten, but another choice of orbitals often changes a share by 10 to 60% of itself, and typically moves a centre by 0.1 eV, or by 0.3 for an early metal's d and 0.7 for a metal's p."}, "notes": ["Our DFT code projects the states on free atoms' orbitals, made orthogonal by Löwdin's method, and our own script averages over energy, so counts and shares are approximate.", "A shell's centre is the mean energy of the middle 80% of its filled states, over all its element's atoms, and its marks are the means around their 10% and 90% points. Its count includes its share of the bonds, so a formally empty shell has one too.", "What a shell has below the lowest energy that is counted, as in the 2s bands of N, O and F, is left out, so its count can be short.", "Energies are from the valence-band top, and states are counted down to −12 eV, or −17 for Tl 6s. A shell may have gaps between its marks, so its centre is a mean and needn't be a level. Weight in a distant band can pull a mark far out, and the centre too.", "The shares of the highest filled and the lowest empty state are means over any states that are degenerate with them. Those within 0.3 eV can differ, since a flatter band nearby can outweigh that state.", "The rest of the states lies in shells that aren't named, such as most elements' outer s, or in no orbital, as between the atoms.", "These states are calculated without spin–orbit coupling, which would split Tl 6p.", "The remaining notes are on the crystal's structure and ground state.", "Without spin–orbit coupling, the gap in r²SCAN of a halide of Tl or Pb is typically about 10% too narrow.", "With spin–orbit coupling a gap in r²SCAN is usually too narrow, so it needn't be nearer the real one than the gap without."], "values": {"filled_shells": {"Tl 6s": {"electrons_per_atom": 1.9, "centre_eV": -1.52, "lower_mark_eV": -4.1, "upper_mark_eV": -0.3}, "Tl 6p": {"electrons_per_atom": 0.3, "centre_eV": -3.48, "lower_mark_eV": -6.6, "upper_mark_eV": -2.1}, "H 1s": {"electrons_per_atom": 0.3, "centre_eV": -6.73, "lower_mark_eV": -7.0, "upper_mark_eV": -5.4}, "F 2p": {"electrons_per_atom": 5.6, "centre_eV": -3.33, "lower_mark_eV": -6.7, "upper_mark_eV": -2.3}}, "shares_within_0.3_eV_of_the_valence_band_top_percent": {"Tl 6s": 63, "F 2p": 35, "Tl 6p": 1, "the rest": 1}, "shares_within_0.3_eV_of_the_conduction_band_bottom_percent": {"Tl 6p": 81, "H 1s": 5, "F 2p": 4, "the rest": 10}, "shares_of_the_highest_filled_state_percent": {"Tl 6s": 63, "F 2p": 36}, "shares_of_the_lowest_empty_state_percent": {"Tl 6p": 81, "H 1s": 5, "F 2p": 4, "the rest": 11}}, "structure": {"cell": {"a": 7.731, "c": 12.02}, "sites": [["Tl", "6b", 0, 0, 0], ["H", "18e", 0.1842, 0, 0.25], ["F", "6a", 0, 0, 0.25], ["F", "18e", 0.311, 0, 0.25]], "relaxed_in": "r²SCAN", "starting_structure": "a calculated one, made by putting other elements into a structure from the Materials Project or the Crystallography Open Database and relaxing it with the learned potential PET-OMat"}, "ground_state": {"method": "r²SCAN", "program": "our DFT code", "energy_above_hull_meV_per_atom": 0, "magnetic_order": "none"}, "run_times": {"this_property": ["Our DFT code, r²SCAN single point with density of states (16 atoms, 5×5×5 k-mesh, 10×10×10 k-mesh for the density of states): 15 s on 16 vCPUs (Intel Xeon)."]}}